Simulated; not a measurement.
{"formula": "BaCuScSe3", "space_group": "Cmcm", "property": "band gap under pressure", "method": {"name": "r²SCAN, from cells of slightly less and more volume with the shape and atoms relaxed, at 0 K", "program": "dft", "known_error": "In our tests of r²SCAN on nine mostly stiff crystals without moments, the gap's dE/d ln V was on average 1.0 eV from the measured one and its dE/dP 7 meV per GPa, though a soft crystal's error per GPa can be many times that."}, "notes": ["The remaining notes are on the crystal's structure and ground state.", "r²SCAN puts Cu's and Ag's filled d levels too high, so such a compound's gap is typically 0.6 to 1.1 eV too narrow, and can close."], "caution": "Some of these results are doubtful; see the notes after them.", "values": {"gap_slope_with_pressure_meV_per_GPa": -17.7, "gap_slope_with_log_volume_eV": 0.97, "least_direct_gap_slope_with_log_volume_eV": 0.04, "hydrostatic_bulk_modulus_GPa": 54.8}, "structure": {"cell": {"a": 4.061, "b": 13.928, "c": 10.247}, "sites": [["Ba", "4c", 0, 0.2525, 0.25], ["Cu", "4c", 0, 0.5329, 0.25], ["Sc", "4a", 0, 0, 0], ["Se", "4c", 0, 0.9345, 0.25], ["Se", "8f", 0, 0.3709, 0.5532]], "relaxed_in": "r²SCAN", "starting_structure": "a calculated one, made by putting other elements into a structure from the Materials Project or the Crystallography Open Database and relaxing it with the learned potential PET-OMat"}, "ground_state": {"method": "r²SCAN", "program": "dft", "energy_above_hull_meV_per_atom": 0, "band_gap_eV": 0.87, "magnetic_order": "none"}, "notes_on_the_results": {"notes": ["With 2% less and more volume (steps of 0.02 in ln V), and the shape and atoms relaxed, the pressure changes by +1.15 and −1.04 GPa, which is a bulk modulus of 54.8 GPa. Each 1% of volume changes a by 0.28%, b by 0.41% and c by 0.30%.", "The r²SCAN gap changes by −21 meV when squeezed and by +18 meV when stretched, so dE/d ln V is 0.97 eV and dE/dP is −17.7 meV per GPa.", "The least direct gap changes by −1 meV when squeezed and by 0 meV when stretched, so its dE/d ln V is 0.04 eV and its dE/dP is −0.7 meV per GPa.", "A slope of under 1 eV in the volume is within the method's error, so even its sign is unsure."]}, "run_times": {"this_property": ["r²SCAN relaxation in a fixed cell, 6 runs (12 atoms, 144 k-points): from 9 s (1 step) to 20 s (4 steps) on 16 vCPUs (AMD EPYC), summing to 87 s.", "r²SCAN single point with band energies, 3 runs (12 atoms, 96 k-points, bands at 31 k-points): 23 s each on 4 vCPUs (AMD EPYC), summing to 69 s.", "Together these used 28 vCPU-minutes."]}}